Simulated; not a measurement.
{"material": "amorphous SiO₂/largely crystalline HfO₂ with an oxide layer of 75% Nb and 25% Ca", "family": "dipole layers between amorphous silica and largely crystalline hafnia", "design": {"dopant": "Ca", "codopant": "Nb", "share": 75}, "added_cations_1e14_per_cm2": {"Ca": 1.81, "Nb": 5.44}, "method": "Learned potentials made this structure. NEP89 quenched the two films, and PET-MAD relaxed them, and then, with every mass set to 25 u, melted the middle of the stack at 5000 K, held it at 3200 K for 4.5 ps, cooled it to 1400 K in 9 ps and then to 100 K, and relaxed it. r²SCAN at 500 eV (PAW, Γ point, dipole correction) then relaxed it for up to 12 steps, towards 0.12 eV/Å. Atoms tagged 0 stayed where the potentials put them, and those tagged 2 moved as one body. The undoped stacks' and crystalline oxides' values were calculated beforehand in the DFT code, with the same PAW files. A threshold shift is the vacuum step of a blank, which is the same stack with a layer of HfO₂, less this stack's.", "check_against_measurements": "This method missed its check: for six elements, differences between mean shifts were 0.32 V off, where 0.25 was allowed and predicting no change gives 0.44. That supports a large change's direction, and not its size. The other quantities are unchecked. No measured shift was compared for Ca. No measured shift was compared for Nb.", "limits": "There is no silicon channel, gate metal or fixed charge, and the layer was put at the interface by hand. The potentials have no explicit long-range electrostatics. PET-MAD's energies favour large dipoles more than r²SCAN's do, so it probably exaggerates differences between layers. The slab's free faces can set its gap. The melt's height is fixed by an assumed volume for each oxide, which the added thickness mostly repeats.", "note": "This is one small glass. Its step scatters from glass to glass by 0.6 to 1.2 V, depending on the layer, so only the mean of many is a prediction. A state's shares are as the DFT code divides it among the atoms, and another division would give other shares.", "zero_of_the_shifts": "The blank only adds HfO₂ to HfO₂, which should shift nothing, yet its vacuum step lies 0.26 ± 0.05 V from that of the stack with no layer, for an unknown cause. So the zero of these shifts is unsure by about that much, and those from the blank were mostly more negative than the measured ones.", "threshold_shift_of_all_cells_V": {"mean": -0.289, "standard_error": 0.073, "cells": 126, "mean_from_the_stack_with_no_layer": -0.029}, "r2SCAN": {"vacuum_step_hafnia_less_silica_eV": -0.048, "slab_gap_eV": 2.929, "highest_filled_state_shares": {"O": 0.95, "Si": 0.0, "Hf": 0.05, "Nb": 0.0, "Ca": 0.0}, "lowest_empty_state_shares": {"O": 0.34, "Si": 0.01, "Hf": 0.01, "Nb": 0.64, "Ca": 0.0}, "threshold_shift_V": -1.303, "largest_force_left_eV_per_angstrom": 0.1, "dopants": {"Ca": {"effective_coordination_number": 4.9, "oxygen_bond_angstrom": 2.308, "share_of_its_oxygens_on_Si": 0.5, "share_of_its_oxygens_on_Hf": 0.0}, "Nb": {"effective_coordination_number": 4.39, "oxygen_bond_angstrom": 1.916, "share_of_its_oxygens_on_Si": 0.13, "share_of_its_oxygens_on_Hf": 0.48}}, "Si_O_Si_bridges": 46, "oxygens_on_one_Si": 4, "O_O_bonds": 0}, "structure_from_the_learned_potentials": {"cell_angstrom": [10.5, 10.5, 29.0], "elements": "O O O O Si O O Si O Si O Si O O O O O Si Si O O Si Si Si O Si O O O Si O O O Si Si O O O Si O Si O O Si O Si O O Si O O O O O Si O O O O O O Si O Si Si O O O Si O O Si O O Hf O O O O O Hf O Hf Hf O O O Hf Hf O Hf Hf O O Hf Hf O O O O O O O O O Hf O O Hf Hf O O O O O O O Hf O O O Hf Hf Hf O Hf Hf O O O Hf O O O Hf O O O Hf O Hf O Hf O O O O Nb O O Nb O Nb O Nb Ca Nb O O O Ca O Nb O O O O O O", "tags": "1110101011001110101010100111111101010000011100000000000110011100111100011122121222121121222221111111221212212122121121211121112222122112211121221111111111111111111111111", "positions_angstrom": [[5.93, 6.097, 12.148], [7.898, 8.376, 9.504], [9.472, 3.009, 11.573], [5.884, 2.443, 5.336], [0.305, 3.095, 10.606], [0.564, 1.267, 5.251], [6.908, 1.884, 11.822], [8.22, 1.629, 8.136], [8.791, 6.018, 9.125], [5.809, 5.244, 10.836], [4.979, 0.571, 7.101], [3.121, 4.092, 7.519], [4.611, 0.502, 12.329], [0.946, 9.187, 9.703], [9.481, 9.976, 11.108], [8.508, 2.124, 5.096], [6.824, 9.748, 11.547], [9.2, 8.319, 5.713], [1.644, 8.005, 8.849], [8.0, 7.351, 5.107], [5.6, 0.787, 9.786], [5.835, 0.018, 8.354], [8.165, 9.029, 10.955], [1.862, 1.843, 8.613], [3.276, 1.653, 5.467], [4.615, 7.583, 8.905], [8.311, 2.015, 9.655], [3.162, 4.761, 9.006], [10.039, 5.823, 11.429], [10.2, 5.715, 9.816], [10.449, 4.179, 9.463], [0.875, 6.631, 9.231], [7.012, 6.582, 7.384], [9.757, 7.019, 12.478], [3.934, 6.487, 6.006], [3.143, 7.91, 9.544], [9.583, 1.3, 7.333], [5.411, 6.386, 5.311], [4.66, 1.943, 6.286], [0.157, 7.94, 5.064], [6.974, 6.236, 5.783], [0.909, 0.749, 14.79], [3.161, 2.188, 9.597], [7.918, 2.846, 10.979], [1.915, 0.639, 7.522], [9.534, 1.0, 5.729], [1.792, 3.168, 7.651], [2.84, 7.321, 5.146], [8.152, 7.243, 8.344], [7.395, 0.229, 7.948], [2.162, 9.77, 5.261], [4.149, 7.168, 7.447], [7.429, 4.682, 5.465], [3.195, 5.057, 6.231], [1.643, 8.293, 5.644], [7.821, 1.369, 16.432], [5.43, 6.366, 9.654], [9.048, 9.944, 5.462], [7.467, 2.858, 7.378], [7.067, 4.208, 10.609], [4.412, 4.278, 11.12], [5.914, 0.646, 11.387], [4.41, 3.12, 7.375], [1.981, 0.748, 5.876], [3.145, 3.691, 10.261], [0.664, 1.754, 9.73], [5.452, 8.963, 8.688], [1.773, 3.678, 11.196], [7.337, 3.072, 5.77], [9.196, 7.953, 7.316], [1.437, 8.235, 7.24], [0.54, 9.446, 11.253], [2.043, 8.825, 14.512], [0.688, 8.762, 20.242], [2.244, 0.566, 23.508], [0.492, 6.964, 23.932], [7.857, 6.969, 16.375], [2.248, 9.812, 21.924], [7.437, 3.407, 20.315], [5.745, 9.82, 21.92], [9.243, 0.567, 23.506], [5.745, 7.292, 22.121], [0.326, 7.974, 18.465], [5.744, 0.569, 23.505], [3.105, 5.526, 16.286], [7.21, 0.677, 19.287], [5.744, 2.042, 22.115], [5.842, 9.964, 19.85], [7.496, 8.406, 22.404], [7.495, 4.524, 23.877], [5.744, 5.819, 23.509], [0.496, 3.152, 22.406], [3.996, 4.523, 23.881], [4.104, 0.695, 19.675], [7.62, 7.38, 18.52], [7.25, 3.227, 16.601], [8.34, 4.152, 15.104], [3.987, 8.656, 20.275], [4.041, 8.397, 12.73], [5.169, 0.907, 17.093], [0.495, 4.522, 23.878], [9.245, 7.288, 22.111], [9.347, 2.46, 18.506], [7.498, 6.966, 23.931], [7.35, 5.838, 19.802], [7.495, 3.156, 22.403], [2.245, 7.285, 22.118], [0.434, 8.09, 12.162], [3.993, 8.404, 22.408], [8.984, 4.45, 19.552], [7.495, 9.774, 23.879], [0.493, 9.771, 23.875], [2.364, 9.075, 18.261], [2.245, 2.035, 22.117], [8.937, 8.962, 18.144], [2.475, 3.538, 18.228], [3.992, 6.965, 23.936], [5.766, 4.631, 19.805], [9.246, 2.038, 22.117], [0.717, 8.472, 16.46], [9.526, 6.517, 18.914], [2.391, 4.806, 19.792], [3.994, 3.155, 22.406], [3.802, 7.526, 18.584], [3.727, 7.977, 16.443], [2.299, 10.118, 19.933], [2.244, 5.815, 23.51], [5.744, 4.57, 21.922], [3.994, 1.715, 23.932], [3.996, 9.773, 23.881], [4.085, 2.158, 18.318], [7.494, 1.716, 23.93], [9.242, 9.815, 21.921], [2.489, 1.236, 17.287], [8.668, 0.548, 17.967], [9.246, 4.565, 21.92], [0.494, 1.713, 23.936], [0.485, 3.939, 19.936], [0.852, 2.222, 18.341], [5.129, 6.574, 14.57], [9.244, 5.818, 23.504], [5.645, 4.024, 15.644], [0.496, 8.401, 22.403], [2.247, 4.564, 21.925], [6.233, 9.39, 15.161], [5.597, 6.297, 17.826], [5.734, 3.397, 18.156], [1.921, 7.045, 15.585], [4.011, 3.379, 20.232], [1.17, 1.221, 19.905], [4.939, 5.676, 16.109], [9.426, 6.55, 13.969], [1.586, 10.333, 16.068], [3.599, 0.022, 15.089], [3.158, 9.863, 13.233], [6.41, 7.942, 13.37], [4.955, 9.721, 16.32], [1.905, 6.309, 13.969], [8.366, 7.808, 12.032], [1.928, 6.533, 18.739], [3.741, 6.101, 12.773], [0.16, 0.455, 17.399], [9.062, 5.737, 15.738], [7.161, 8.455, 20.192], [5.56, 8.876, 18.085], [1.704, 10.292, 12.006], [0.376, 5.941, 16.273], [4.131, 5.93, 19.871], [8.385, 4.627, 17.546]]}, "structure_after_r2SCAN": {"cell_angstrom": [10.5, 10.5, 29.0], "elements": "O O O O Si O O Si O Si O Si O O O O O Si Si O O Si Si Si O Si O O O Si O O O Si Si O O O Si O Si O O Si O Si O O Si O O O O O Si O O O O O O Si O Si Si O O O Si O O Si O O Hf O O O O O Hf O Hf Hf O O O Hf Hf O Hf Hf O O Hf Hf O O O O O O O O O Hf O O Hf Hf O O O O O O O Hf O O O Hf Hf Hf O Hf Hf O O O Hf O O O Hf O O O Hf O Hf O Hf O O O O Nb O O Nb O Nb O Nb Ca Nb O O O Ca O Nb O O O O O O", "tags": "1110101011001110101010100111111101010000011100000000000110011100111100011122121222121121222221111111221212212122121121211121112222122112211121221111111111111111111111111", "positions_angstrom": [[5.937, 6.152, 12.126], [7.882, 8.389, 9.479], [9.485, 3.024, 11.569], [5.884, 2.443, 5.336], [0.319, 3.11, 10.608], [0.564, 1.267, 5.251], [6.92, 1.921, 11.807], [8.22, 1.629, 8.136], [8.797, 6.027, 9.127], [5.822, 5.266, 10.837], [4.979, 0.571, 7.101], [3.121, 4.092, 7.519], [4.616, 0.588, 12.283], [0.96, 9.248, 9.651], [9.47, 10.042, 11.025], [8.508, 2.124, 5.096], [6.825, 9.798, 11.494], [9.2, 8.319, 5.713], [1.641, 8.027, 8.849], [8.0, 7.351, 5.107], [5.603, 0.827, 9.757], [5.835, 0.018, 8.354], [8.167, 9.078, 10.911], [1.862, 1.843, 8.613], [3.276, 1.653, 5.467], [4.61, 7.588, 8.906], [8.315, 2.046, 9.645], [3.16, 4.763, 9.002], [10.04, 5.873, 11.441], [10.202, 5.742, 9.835], [10.466, 4.209, 9.479], [0.87, 6.663, 9.244], [7.012, 6.582, 7.384], [9.776, 7.106, 12.459], [3.934, 6.487, 6.006], [3.139, 7.916, 9.537], [9.583, 1.3, 7.333], [5.411, 6.386, 5.311], [4.66, 1.943, 6.286], [0.157, 7.94, 5.064], [6.974, 6.236, 5.783], [0.952, 0.897, 14.67], [3.162, 2.193, 9.592], [7.935, 2.877, 10.974], [1.915, 0.639, 7.522], [9.534, 1.0, 5.729], [1.792, 3.168, 7.651], [2.84, 7.321, 5.146], [8.152, 7.243, 8.344], [7.395, 0.229, 7.948], [2.162, 9.77, 5.261], [4.149, 7.168, 7.447], [7.429, 4.682, 5.465], [3.195, 5.057, 6.231], [1.643, 8.293, 5.644], [7.906, 1.567, 16.356], [5.431, 6.375, 9.64], [9.048, 9.944, 5.462], [7.467, 2.858, 7.378], [7.09, 4.243, 10.612], [4.433, 4.288, 11.104], [5.921, 0.698, 11.359], [4.41, 3.12, 7.375], [1.981, 0.748, 5.876], [3.159, 3.696, 10.263], [0.657, 1.772, 9.718], [5.44, 8.971, 8.681], [1.787, 3.68, 11.194], [7.337, 3.072, 5.77], [9.196, 7.953, 7.316], [1.437, 8.235, 7.24], [0.535, 9.534, 11.191], [2.057, 8.961, 14.429], [0.757, 8.996, 20.169], [2.31, 0.808, 23.434], [0.558, 7.206, 23.859], [7.896, 7.143, 16.309], [2.314, 10.054, 21.85], [7.494, 3.634, 20.231], [5.811, 10.062, 21.847], [9.31, 0.809, 23.432], [5.811, 7.535, 22.048], [0.375, 8.19, 18.414], [5.81, 0.812, 23.431], [3.151, 5.698, 16.252], [7.239, 0.905, 19.182], [5.81, 2.285, 22.041], [5.894, 10.189, 19.78], [7.562, 8.648, 22.33], [7.561, 4.766, 23.804], [5.81, 6.061, 23.435], [0.562, 3.394, 22.332], [4.062, 4.765, 23.807], [4.176, 0.916, 19.546], [7.671, 7.611, 18.452], [7.272, 3.406, 16.495], [8.335, 4.343, 15.006], [4.045, 8.888, 20.198], [4.002, 8.501, 12.615], [5.22, 1.158, 16.926], [0.561, 4.764, 23.804], [9.311, 7.53, 22.038], [9.423, 2.655, 18.471], [7.564, 7.208, 23.857], [7.413, 6.051, 19.69], [7.562, 3.398, 22.33], [2.311, 7.527, 22.044], [0.44, 8.173, 12.086], [4.06, 8.646, 22.334], [9.049, 4.655, 19.483], [7.561, 10.016, 23.805], [0.559, 10.014, 23.801], [2.417, 9.313, 18.181], [2.311, 2.277, 22.043], [9.006, 9.184, 18.083], [2.55, 3.765, 18.139], [4.059, 7.207, 23.862], [5.826, 4.844, 19.737], [9.312, 2.28, 22.043], [0.768, 8.644, 16.399], [9.58, 6.716, 18.805], [2.456, 5.025, 19.713], [4.06, 3.398, 22.332], [3.855, 7.752, 18.514], [3.756, 8.169, 16.37], [2.376, 10.342, 19.863], [2.31, 6.058, 23.436], [5.81, 4.813, 21.849], [4.06, 1.957, 23.858], [4.062, 10.016, 23.808], [4.143, 2.378, 18.202], [7.56, 1.959, 23.856], [9.308, 10.058, 21.847], [2.548, 1.468, 17.148], [8.732, 0.773, 17.911], [9.312, 4.807, 21.846], [0.561, 1.955, 23.862], [0.558, 4.176, 19.854], [0.926, 2.453, 18.228], [5.111, 6.76, 14.502], [9.31, 6.06, 23.43], [5.646, 4.218, 15.562], [0.562, 8.644, 22.33], [2.313, 4.806, 21.851], [6.247, 9.561, 15.05], [5.639, 6.542, 17.75], [5.783, 3.631, 18.064], [1.953, 7.2, 15.547], [4.075, 3.605, 20.145], [1.291, 1.469, 19.784], [4.974, 5.871, 16.06], [9.483, 6.697, 13.961], [1.622, 10.522, 15.984], [3.616, 0.173, 14.982], [3.139, 9.966, 13.156], [6.431, 8.056, 13.328], [4.992, 9.941, 16.222], [1.923, 6.45, 13.939], [8.378, 7.875, 11.995], [1.981, 6.757, 18.655], [3.749, 6.201, 12.748], [0.222, 0.676, 17.297], [9.097, 5.878, 15.737], [7.213, 8.681, 20.106], [5.594, 9.125, 17.996], [1.672, 10.415, 11.931], [0.423, 6.084, 16.227], [4.187, 6.157, 19.784], [8.447, 4.771, 17.45]]}, "run_times": ["melt and quench of 2 cells with the learned potential PET-MAD, 64 runs (169 atoms): 3,051 to 6,367 s each on 4 vCPUs (AMD EPYC).", "r²SCAN relaxation, 128 runs (169 atoms): 98 to 828 s each on 16 vCPUs (AMD EPYC, Intel Xeon).", "HSE06 single point, 3 runs (169 atoms): 492 to 898 s each on 16 vCPUs (AMD EPYC, Intel Xeon)."]}